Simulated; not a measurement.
{"material": "amorphous SiO₂/largely crystalline HfO₂ with an oxide layer of 75% Ti and 25% Y", "family": "dipole layers between amorphous silica and largely crystalline hafnia", "design": {"dopant": "Ti", "codopant": "Y", "share": 25}, "added_cations_1e14_per_cm2": {"Ti": 5.44, "Y": 1.81}, "method": "Learned potentials made this structure. NEP89 quenched the two films, and PET-MAD relaxed them, and then, with every mass set to 25 u, melted the middle of the stack at 5000 K, held it at 3200 K for 4.5 ps, cooled it to 1400 K in 9 ps and then to 100 K, and relaxed it. r²SCAN at 500 eV (PAW, Γ point, dipole correction) then relaxed it for up to 12 steps, towards 0.12 eV/Å. Atoms tagged 0 stayed where the potentials put them, and those tagged 2 moved as one body. The undoped stacks' and crystalline oxides' values were calculated beforehand in the DFT code, with the same PAW files. A threshold shift is the vacuum step of a blank, which is the same stack with a layer of HfO₂, less this stack's.", "check_against_measurements": "This method missed its check: for six elements, differences between mean shifts were 0.32 V off, where 0.25 was allowed and predicting no change gives 0.44. That supports a large change's direction, and not its size. The other quantities are unchecked. Measured with Ti alone, in other stacks: about +0.25 V for 1 nm of its oxide (Maeng et al., Applied Physics Letters 96, 082905, 2010). Measured with Y alone, in other stacks: −0.14 V for 0.1 nm of its oxide, and −0.22 V for 0.7 nm (Zheng et al., IEEE Transactions on Electron Devices, 2022).", "limits": "There is no silicon channel, gate metal or fixed charge, and the layer was put at the interface by hand. The potentials have no explicit long-range electrostatics. PET-MAD's energies favour large dipoles more than r²SCAN's do, so it probably exaggerates differences between layers. The slab's free faces can set its gap. The melt's height is fixed by an assumed volume for each oxide, which the added thickness mostly repeats.", "note": "This is one small glass. Its step scatters from glass to glass by 0.6 to 1.2 V, depending on the layer, so only the mean of many is a prediction. A state's shares are as the DFT code divides it among the atoms, and another division would give other shares.", "zero_of_the_shifts": "The blank only adds HfO₂ to HfO₂, which should shift nothing, yet its vacuum step lies 0.26 ± 0.05 V from that of the stack with no layer, for an unknown cause. So the zero of these shifts is unsure by about that much, and those from the blank were mostly more negative than the measured ones. This layer's mean shift is negative from the blank and positive from the stack with no layer, so the calculation doesn't show which way it moves a threshold.", "threshold_shift_of_all_cells_V": {"mean": -0.105, "standard_error": 0.063, "cells": 127, "mean_from_the_stack_with_no_layer": 0.158}, "r2SCAN": {"vacuum_step_hafnia_less_silica_eV": -1.596, "slab_gap_eV": 3.303, "highest_filled_state_shares": {"O": 0.95, "Si": 0.01, "Hf": 0.03, "Y": 0.0, "Ti": 0.0}, "lowest_empty_state_shares": {"O": 0.2, "Si": 0.01, "Hf": 0.02, "Y": 0.0, "Ti": 0.77}, "threshold_shift_V": -0.266, "largest_force_left_eV_per_angstrom": 0.119, "dopants": {"Ti": {"effective_coordination_number": 3.96, "oxygen_bond_angstrom": 1.842, "share_of_its_oxygens_on_Si": 0.13, "share_of_its_oxygens_on_Hf": 0.7}, "Y": {"effective_coordination_number": 5.06, "oxygen_bond_angstrom": 2.256, "share_of_its_oxygens_on_Si": 0.22, "share_of_its_oxygens_on_Hf": 0.56}}, "Si_O_Si_bridges": 45, "oxygens_on_one_Si": 6, "O_O_bonds": 0}, "structure_from_the_learned_potentials": {"cell_angstrom": [10.5, 10.5, 29.0], "elements": "O O O O Si O Si O O O O O Si O O Si Si Si O Si Si O O O Si O Si O O Si O O O Si O O O O O Si Si O O Si O O O O O Si Si O O O O O O Si Si O Si O O O Si Si O O Si O O Si O Hf Hf O O O O O O O O O O O O Hf O O Hf Hf O O O Hf Hf O O Hf O Hf Hf O Hf Hf Hf Hf O O Hf O Hf O O O O O O O O O O Hf O O O O Hf Hf Hf Hf O O O O Hf O Hf O O Hf O O Y O O O O O Ti O O O Ti Ti Y O O O O O Ti O O Ti Ti", "tags": "01001111001000010100011011110001001000001110110010001011111100011010110121211222221112211222122211121112112111222212111121112122211212222221211111111111111111111111111", "positions_angstrom": [[7.958, 3.794, 7.632], [6.209, 8.804, 10.106], [5.118, 6.359, 5.332], [9.864, 5.05, 6.081], [2.887, 9.72, 9.546], [0.817, 2.823, 9.776], [3.196, 4.751, 10.809], [7.192, 10.444, 12.189], [9.252, 0.925, 7.783], [0.346, 1.408, 5.65], [4.755, 4.743, 11.217], [6.62, 9.999, 7.646], [1.799, 3.466, 8.594], [5.679, 4.941, 7.42], [5.818, 0.955, 5.473], [1.727, 7.577, 11.161], [1.825, 1.175, 6.328], [6.296, 9.038, 11.729], [1.164, 7.209, 6.538], [4.845, 2.131, 6.023], [5.746, 4.946, 5.788], [6.545, 3.768, 9.661], [6.355, 2.474, 11.76], [1.703, 10.051, 6.333], [0.923, 1.343, 10.475], [5.077, 9.315, 12.702], [7.989, 6.47, 11.812], [7.231, 5.025, 11.932], [5.318, 7.782, 7.661], [0.31, 5.913, 7.112], [3.46, 8.271, 5.987], [2.371, 3.943, 11.909], [8.858, 8.914, 8.812], [5.643, 9.071, 8.595], [2.77, 8.779, 10.846], [2.117, 8.838, 8.412], [7.311, 4.863, 5.323], [4.976, 3.59, 5.271], [1.847, 2.175, 7.616], [2.095, 8.552, 6.813], [9.514, 7.519, 9.398], [9.725, 1.595, 14.434], [7.761, 0.844, 9.895], [9.296, 1.217, 6.154], [9.298, 6.45, 12.757], [3.128, 3.974, 9.369], [4.357, 10.012, 8.913], [9.771, 6.56, 8.138], [8.41, 6.726, 10.277], [6.4, 3.652, 8.104], [5.002, 7.804, 6.061], [8.697, 2.614, 5.577], [0.362, 7.704, 10.266], [8.28, 0.032, 5.604], [10.275, 0.276, 10.04], [1.721, 2.189, 18.681], [2.535, 6.225, 10.737], [8.98, 0.056, 9.104], [7.548, 1.362, 11.426], [1.264, 7.703, 12.701], [6.719, 10.214, 6.008], [3.318, 1.574, 5.75], [5.481, 2.404, 7.533], [0.818, 1.417, 12.101], [10.153, 2.147, 12.996], [8.514, 4.124, 6.135], [2.311, 0.668, 9.966], [6.064, 8.851, 5.384], [6.186, 4.022, 11.189], [9.627, 8.618, 14.655], [1.253, 4.799, 7.845], [1.787, 4.034, 13.413], [6.248, 2.379, 21.905], [8.8, 9.475, 19.66], [7.713, 2.376, 23.298], [1.859, 9.765, 18.804], [2.379, 4.278, 19.805], [0.995, 5.879, 21.908], [0.995, 9.384, 21.905], [0.998, 2.382, 21.915], [8.971, 9.392, 21.707], [3.759, 7.633, 23.664], [9.926, 6.143, 15.383], [7.448, 2.631, 17.688], [2.088, 6.109, 18.086], [6.565, 4.125, 23.727], [3.722, 9.393, 21.708], [8.745, 2.131, 16.104], [4.985, 7.667, 20.047], [3.757, 4.131, 23.674], [5.135, 7.627, 22.198], [7.717, 5.876, 23.296], [4.582, 2.465, 18.002], [1.32, 7.632, 23.717], [8.973, 2.38, 21.715], [5.129, 0.629, 22.197], [6.014, 3.968, 18.265], [2.405, 7.652, 19.926], [7.555, 0.501, 19.618], [10.379, 0.632, 22.2], [10.131, 0.582, 20.062], [6.162, 7.431, 18.105], [8.743, 5.739, 19.582], [6.57, 7.627, 23.723], [3.508, 5.949, 19.619], [3.663, 9.288, 19.633], [7.718, 9.381, 23.294], [3.504, 2.494, 19.649], [9.628, 1.433, 17.784], [1.544, 0.808, 16.459], [2.467, 5.879, 23.294], [6.244, 9.378, 21.908], [2.466, 2.38, 23.302], [9.005, 4.131, 23.671], [4.884, 4.068, 20.056], [1.313, 0.629, 23.726], [9.746, 9.18, 17.771], [10.104, 4.105, 19.87], [7.634, 7.695, 19.423], [4.365, 0.632, 20.052], [9.004, 0.629, 23.672], [10.068, 5.993, 18.026], [7.908, 3.96, 15.304], [0.968, 7.775, 18.424], [6.562, 0.629, 23.723], [7.494, 5.642, 17.715], [3.755, 0.632, 23.67], [1.317, 4.133, 23.729], [10.382, 7.632, 22.195], [8.604, 2.193, 19.481], [3.504, 5.214, 15.355], [10.381, 4.129, 22.203], [10.136, 7.685, 20.059], [8.972, 5.882, 21.711], [9.009, 7.633, 23.664], [3.725, 5.877, 21.711], [2.466, 9.384, 23.292], [3.722, 2.384, 21.716], [5.129, 4.126, 22.202], [4.953, 5.84, 18.191], [6.246, 5.875, 21.912], [1.098, 4.318, 18.174], [1.721, 8.321, 16.57], [1.879, 5.518, 14.12], [5.895, 10.441, 14.374], [4.055, 7.129, 15.595], [7.246, 8.186, 16.52], [5.566, 2.035, 14.695], [2.768, 3.159, 14.356], [8.847, 2.103, 12.018], [6.068, 3.776, 14.731], [4.527, 8.776, 17.8], [10.037, 3.719, 16.793], [7.547, 4.065, 19.764], [10.471, 7.158, 13.903], [8.713, 9.153, 16.139], [3.383, 1.966, 16.057], [7.846, 0.22, 15.757], [0.218, 3.644, 13.286], [4.038, 10.249, 15.469], [5.253, 4.213, 16.269], [7.103, 7.738, 12.288], [8.98, 5.177, 16.452], [2.52, 4.023, 16.749], [4.935, 4.865, 13.92], [3.428, 8.675, 16.228], [0.862, 0.689, 18.037]]}, "structure_after_r2SCAN": {"cell_angstrom": [10.5, 10.5, 29.0], "elements": "O O O O Si O Si O O O O O Si O O Si Si Si O Si Si O O O Si O Si O O Si O O O Si O O O O O Si Si O O Si O O O O O Si Si O O O O O O Si Si O Si O O O Si Si O O Si O O Si O Hf Hf O O O O O O O O O O O O Hf O O Hf Hf O O O Hf Hf O O Hf O Hf Hf O Hf Hf Hf Hf O O Hf O Hf O O O O O O O O O O Hf O O O O Hf Hf Hf Hf O O O O Hf O Hf O O Hf O O Y O O O O O Ti O O O Ti Ti Y O O O O O Ti O O Ti Ti", "tags": "01001111001000010100011011110001001000001110110010001011111100011010110121211222221112211222122211121112112111222212111121112122211212222221211111111111111111111111111", "positions_angstrom": [[7.958, 3.794, 7.632], [6.241, 8.682, 10.058], [5.118, 6.359, 5.332], [9.864, 5.05, 6.081], [2.885, 9.701, 9.552], [0.801, 2.809, 9.758], [3.174, 4.727, 10.81], [7.038, 10.323, 12.156], [9.252, 0.925, 7.783], [0.346, 1.408, 5.65], [4.72, 4.67, 11.257], [6.62, 9.999, 7.646], [1.799, 3.466, 8.594], [5.679, 4.941, 7.42], [5.818, 0.955, 5.473], [1.742, 7.51, 11.155], [1.825, 1.175, 6.328], [6.364, 8.84, 11.671], [1.164, 7.209, 6.538], [4.845, 2.131, 6.023], [5.746, 4.946, 5.788], [6.492, 3.673, 9.678], [6.369, 2.445, 11.855], [1.703, 10.051, 6.333], [0.93, 1.311, 10.407], [5.093, 8.821, 12.609], [8.128, 6.351, 11.782], [7.227, 4.998, 11.883], [5.318, 7.782, 7.661], [0.31, 5.913, 7.112], [3.46, 8.271, 5.987], [2.25, 3.992, 11.897], [8.858, 8.914, 8.812], [5.643, 9.071, 8.595], [2.708, 8.791, 10.875], [2.117, 8.838, 8.412], [7.311, 4.863, 5.323], [4.976, 3.59, 5.271], [1.847, 2.175, 7.616], [2.095, 8.552, 6.813], [9.523, 7.517, 9.398], [9.809, 1.036, 14.296], [7.717, 0.784, 9.904], [9.296, 1.217, 6.154], [9.483, 6.126, 12.632], [3.128, 3.926, 9.383], [4.357, 10.012, 8.913], [9.771, 6.56, 8.138], [8.44, 6.664, 10.237], [6.4, 3.652, 8.104], [5.002, 7.804, 6.061], [8.697, 2.614, 5.577], [0.357, 7.693, 10.297], [8.28, 0.032, 5.604], [10.271, 0.259, 10.0], [1.602, 1.309, 18.565], [2.593, 6.221, 10.622], [8.958, 0.048, 9.093], [7.474, 1.239, 11.451], [1.364, 7.382, 12.723], [6.719, 10.214, 6.008], [3.318, 1.574, 5.75], [5.481, 2.404, 7.533], [0.875, 1.293, 12.031], [10.151, 1.83, 12.963], [8.514, 4.124, 6.135], [2.324, 0.669, 9.896], [6.064, 8.851, 5.384], [6.167, 3.978, 11.21], [9.766, 8.06, 14.621], [1.253, 4.799, 7.845], [1.692, 3.756, 13.391], [6.102, 1.482, 21.716], [8.653, 8.617, 19.484], [7.566, 1.48, 23.109], [1.768, 8.88, 18.561], [2.257, 3.41, 19.632], [0.848, 4.983, 21.72], [0.849, 8.487, 21.716], [0.851, 1.486, 21.726], [8.824, 8.496, 21.519], [3.613, 6.736, 23.475], [9.55, 5.597, 15.227], [7.381, 1.814, 17.511], [1.967, 5.24, 17.878], [6.419, 3.228, 23.538], [3.576, 8.497, 21.52], [8.724, 1.378, 15.934], [4.844, 6.758, 19.847], [3.611, 3.234, 23.486], [4.989, 6.731, 22.01], [7.571, 4.98, 23.108], [4.487, 1.568, 17.8], [1.174, 6.735, 23.528], [8.827, 1.484, 21.527], [4.983, -0.267, 22.008], [5.898, 3.091, 18.064], [2.26, 6.77, 19.732], [7.443, -0.346, 19.399], [10.233, -0.264, 22.011], [10.002, -0.317, 19.883], [6.017, 6.587, 17.86], [8.602, 4.899, 19.389], [6.424, 6.731, 23.534], [3.381, 5.069, 19.425], [3.526, 8.408, 19.458], [7.571, 8.484, 23.105], [3.402, 1.613, 19.45], [9.586, 0.683, 17.622], [1.47, 0.04, 16.276], [2.321, 4.983, 23.105], [6.098, 8.482, 21.72], [2.32, 1.484, 23.114], [8.858, 3.235, 23.482], [4.762, 3.198, 19.85], [1.167, -0.267, 23.538], [9.64, 8.37, 17.616], [9.964, 3.214, 19.666], [7.487, 6.84, 19.192], [4.243, -0.253, 19.872], [8.858, -0.268, 23.484], [9.939, 5.153, 17.852], [7.778, 3.12, 15.111], [0.84, 6.9, 18.231], [6.416, -0.267, 23.534], [7.342, 4.818, 17.496], [3.609, -0.264, 23.482], [1.17, 3.237, 23.54], [10.236, 6.736, 22.006], [8.505, 1.354, 19.3], [3.524, 4.481, 15.414], [10.235, 3.232, 22.014], [9.992, 6.798, 19.869], [8.826, 4.986, 21.522], [8.863, 6.737, 23.476], [3.578, 4.981, 21.522], [2.32, 8.488, 23.104], [3.576, 1.488, 21.528], [4.983, 3.229, 22.014], [4.777, 4.972, 17.916], [6.1, 4.979, 21.723], [0.974, 3.446, 18.007], [1.578, 7.414, 16.34], [1.756, 5.137, 14.293], [5.826, 9.624, 14.442], [4.104, 6.421, 15.512], [7.071, 7.491, 16.324], [5.361, 1.221, 14.489], [2.7, 2.782, 14.201], [8.82, 1.87, 12.04], [5.968, 2.95, 14.47], [4.408, 7.958, 17.652], [9.965, 2.983, 16.542], [7.41, 3.236, 19.579], [10.652, 6.621, 13.914], [8.642, 8.373, 15.998], [3.299, 1.229, 15.789], [7.869, -0.519, 15.586], [0.131, 3.336, 13.334], [3.909, 9.48, 15.392], [5.158, 3.291, 16.079], [7.369, 7.7, 12.294], [8.835, 4.428, 16.242], [2.466, 3.148, 16.666], [4.91, 4.225, 13.865], [3.294, 7.897, 16.097], [0.776, -0.16, 17.838]]}, "run_times": ["melt and quench of 2 cells with the learned potential PET-MAD, 64 runs (167 atoms): 3,027 to 7,310 s each on 4 vCPUs (AMD EPYC, Intel Xeon).", "r²SCAN relaxation, 128 runs (167 atoms): 113 to 884 s each on 16 vCPUs (AMD EPYC, Intel Xeon).", "HSE06 single point, 4 runs (167 atoms): 478 to 940 s each on 16 vCPUs (AMD EPYC, Intel Xeon)."]}